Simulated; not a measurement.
{"formula": "BiAl2Se4", "space_group": "P4/nnc", "property": "doping limits", "method": {"name": "r²SCAN+rVV10 supercells of the charged native defects, at one k-point, corrected for their size, and set against HSE06's band edges", "program": "VASP 6.6.1, with our DFT code for the band edges and the permittivity, and pydefect 0.10.1 for the correction", "known_error": "Where two crystals' limits differed by 0.75 eV or more, the one with the lower value had reached the higher measured carrier density in 26 of 26 p-type pairs, mostly against three oxides, and 36 of 47 n-type ones, and in wide gaps the limits can be too hopeful by 0.7 eV or more."}, "notes": ["A limit is the Fermi level at which the first of these native defects costs nothing, and says nothing of whether a dopant dissolves or is shallow.", "The remaining notes are on the crystal's structure and ground state.", "Without spin–orbit coupling, the gap in r²SCAN+rVV10 of a compound of Pb, Bi or Po can be far wider than the real one, as it is in PbTe and Bi₂Te₃.", "With spin–orbit coupling a gap in r²SCAN+rVV10 is usually too narrow, so it needn't be nearer the real one than the gap without."], "caution": "Some of these results are doubtful; see the notes after them.", "values": {"host_band_gap_eV": 3.02, "p_type_limit_above_valence_band_eV": null, "n_type_limit_below_conduction_band_eV": 0.59, "growth_for_these_limits": "the best for each doping"}, "structure": {"origin_choice": 2, "cell": {"a": 7.793, "c": 12.445}, "sites": [["Bi", "4e", 0.25, 0.25, 0.1235], ["Al", "4c", 0.25, 0.75, 0.75], ["Al", "4d", 0.25, 0.75, 0], ["Se", "16k", 0.0785, 0.5893, 0.1253]], "relaxed_in": "r²SCAN+rVV10", "starting_structure": "a calculated one from the Materials Project"}, "ground_state": {"method": "r²SCAN+rVV10", "program": "our DFT code", "energy_above_hull_meV_per_atom": 0, "magnetic_order": "none"}, "notes_on_the_results": {"notes": ["The limits are from vacancies of Bi, Al and Se; the vacancies of whole Bi₂ and Bi₂Se₈ groups; interstitial Bi, Al and Se; the antisites Bi on Al, Bi on Se, Al on Bi, Al on Se, Se on Bi and Se on Al. Net charges are in brackets, with any spin. The elements' usual charges are no guide here, so each is taken with its electrons paired at growing charges of both signs, up to one that is too great for it, and beyond 4 only as far as its ions' full charges lead. Unpaired electrons are tried where one of those states has a level for them. A listed state needn't be the defect's stable one anywhere in the gap, and at a high charge may include carriers that the host traps beside it. A defect that rebuilds its bonds in a way that wasn't calculated may cost less, which would make a limit too hopeful. No group was calculated as an interstitial. The supercell has 56 atoms, and its images lie 11.0 Å apart. There, at one mean-value k-point, away from Γ, VASP relaxed 233 defect structures with PBEsol, and then, with r²SCAN+rVV10, each defect's best at each charge that it held. A relaxation stops, often at its first step in the second functional, once it is predicted to gain under 4 meV more in the first or 8 meV in the second, and that gain is counted. One that runs out of steps may have up to 50 meV left. The size correction (after Kumagai and Oba) uses a static permittivity of 8.7 to 17.3 by axis.", "Aligned by the mean electrostatic potential, HSE06's valence-band top lies 0.23 eV below r²SCAN+rVV10's, and its conduction-band bottom 0.13 eV above r²SCAN+rVV10's, whose gap is 2.66 eV with the supercell's settings. These values leave out spin–orbit coupling, which narrows the ground state's gap by 0.87 eV. The chemical potentials are bounded by the crystal's competing phases, calculated in our DFT code with r²SCAN+rVV10 at 0 K. Any lower form of its own formula is ignored.", "p-type limit: not settled, since the whole cell rearranged around one form of Bi on Al (4+), which might pin first. The structures that did settle put it at 0.58 eV or more, counted from the valence-band top into the gap. With the Fermi level at that value, interstitial Bi (3+) costs nothing. This is with chemical potentials, counted from the elements at 0 K, of −0.81 eV for Bi, −2.20 eV for Al and −0.19 eV for Se, in equilibrium with solid Bi₂Se₃ from the Materials Project and solid Al₂Se₃ (structure by analogy). The limit depends on how stable solid Al₂Se₃ really is, for which only a predicted structure was used.", "In that growth, with the Fermi level at the valence-band top, the formation energies, in the order in which the donors would pin it, are −1.75 eV for interstitial Bi (3+), −2.25 eV for interstitial Bi (5+), −0.76 eV for interstitial Bi (2+, spin 1/2), −0.63 eV for interstitial Se (3+, spin 1/2), −0.72 eV for interstitial Se (4+), −0.40 eV for Bi on Se (5+), −0.17 eV for interstitial Al (3+), −0.20 eV for Bi on Al (4+), −0.09 eV for interstitial Se (2+), 0.11 eV for Bi on Al (3+, spin 1/2), 0.27 eV for Se on Al (3+), 0.18 eV for Bi on Al (2+), 0.45 eV for Bi on Se (4+, spin 1/2), 0.14 eV for Se on Bi (+), 0.37 eV for the Se vacancy (2+), 0.70 eV for Bi on Se (3+), 0.85 eV for interstitial Al (2+, spin 1/2), 0.98 eV for Al on Bi (2+), 1.55 eV for the Al vacancy (3+, spin 1), 1.04 eV for Se on Al (2+, spin 1/2), 0.64 eV for Bi on Al (+, spin 1/2), 0.65 eV for interstitial Bi (+), 2.07 eV for Al on Se (3+), 0.72 eV for interstitial Se (+, spin 1/2), 1.69 eV for Bi on Se (2+, spin 1/2), 1.70 eV for the Al vacancy (2+, spin 1/2), 1.03 eV for Al on Bi (+, spin 1/2), 1.07 eV for Se on Al (+), 3.36 eV for Al on Se (2+, spin 1/2), 1.69 eV for the Al vacancy (+), 1.74 eV for interstitial Al (+), 2.24 eV for the Se vacancy (+, spin 1/2), 2.73 eV for Bi on Se (+) and 4.94 eV for Al on Se (+). Where a defect costs more at a greater charge, by these energies it never takes that charge with the Fermi level in the gap. For a lower form of the Al vacancy (3+, spin 1), the Al vacancy (4+), the Se vacancy (4+), the Bi₂ vacancy (2+), the Bi₂ vacancy (4+), the Bi₂Se₈ vacancy (2+), the Bi₂Se₈ vacancy (4+), the Bi₂Se₈ vacancy (6+), Bi on Se (7+) and Al on Se (5+) there is only a rough estimate from PBEsol, by which each would pin the Fermi level later. Interstitial Bi (3+) has 4 Se at 2.94 Å and 1 Bi at 3.13 Å, and one Bi atom has moved 1.0 Å towards it.", "n-type limit: 0.59 eV, counted from the conduction-band bottom into the gap. With the Fermi level there, the Al vacancy (3−) costs nothing. This is in the growth that favours n-type doping most, with chemical potentials, counted from the elements at 0 K, of 0.00 eV for Bi, −0.99 eV for Al and −1.00 eV for Se, in equilibrium with elemental Bi and solid Al₂Se₃ (structure by analogy). The limit depends on how stable solid Al₂Se₃ really is, for which only a predicted structure was used.", "In that growth, with the Fermi level at the conduction-band bottom, the formation energies, in the order in which the acceptors would pin it, are −1.76 eV for the Al vacancy (3−), −2.17 eV for the Bi₂ vacancy (4−), −0.92 eV for the Bi vacancy (2−, spin 1/2), −1.27 eV for the Bi vacancy (3−), −0.39 eV for the Bi₂ vacancy (3−, spin 1/2), −0.43 eV for the Bi vacancy (4−, spin 1/2), −0.10 eV for the Bi vacancy (−), −0.26 eV for Se on Bi (5−), −0.11 eV for the Se vacancy (4−), −0.03 eV for the Bi vacancy (5−), 0.02 eV for the Se vacancy (3−, spin 1/2), 0.05 eV for the Al vacancy (2−, spin 1/2), 0.16 eV for Se on Al (5−), 0.24 eV for Bi on Al (4−), 0.07 eV for Bi on Se (−), 0.25 eV for Se on Bi (3−), 0.36 eV for Se on Al (3−), 0.51 eV for Se on Al (4−, spin 1/2), 0.40 eV for Bi on Al (3−, spin 1/2), 0.35 eV for Bi on Al (2−), 0.97 eV for interstitial Se (4−), 0.54 eV for Al on Bi (2−), 0.62 eV for Se on Bi (2−, spin 1/2), 0.74 eV for the Se vacancy (2−, spin 1), 0.51 eV for Al on Bi (−, spin 1/2), 1.60 eV for interstitial Bi (3−), 1.78 eV for Al on Se (3−), 1.26 eV for interstitial Se (2−), 1.39 eV for interstitial Bi (2−, spin 1/2), 1.70 eV for Se on Al (2−, spin 1/2), 1.86 eV for the Bi₂ vacancy (2−, spin 1), 2.22 eV for Al on Se (2−, spin 1/2), 1.31 eV for Bi on Al (−, spin 1/2), 1.43 eV for the Se vacancy (−, spin 1/2), 1.64 eV for Se on Bi (−), 2.00 eV for interstitial Se (−, spin 1/2), 2.07 eV for the Al vacancy (−, spin 1), 2.36 eV for interstitial Bi (−, spin 1), 2.72 eV for Se on Al (−), 2.93 eV for Al on Se (−), 3.21 eV for interstitial Al (−), 14.64 eV for the Bi₂Se₈ vacancy (4−), 4.52 eV for the Bi₂ vacancy (−, spin 1/2), 15.60 eV for the Bi₂Se₈ vacancy (3−, spin 1/2) and 15.36 eV for the Bi₂Se₈ vacancy (2−, spin 1). Where a defect costs more at a greater charge, by these energies it never takes that charge with the Fermi level in the gap. For the Bi₂Se₈ vacancy (−) there is only a rough estimate from PBEsol, by which it would pin the Fermi level later. Around the Al vacancy (3−), its 4 nearest Se (at first 2.41 Å away) move about 0.1 Å outwards.", "HSE06 often falls short in a gap this wide. DD-RSH-CAM, a hybrid whose exact exchange follows the crystal's screening in r²SCAN, puts the band edges 3.3 eV apart, by our DFT code and without spin–orbit coupling. With its edges in place of HSE06's, the same defects would give an n-type limit of 0.79 eV. In our tests on four oxides and nitrides, published n-type limits lay within about 0.2 eV of DD-RSH-CAM's, and three p-type ones between the two hybrids'.", "The Bi vacancy (+), interstitial Bi (4+), Al on Bi (4+), Al on Bi (3+) and Se on Bi (3+) are left out, since each doesn't hold that charge here, and takes electrons from the valence band or from distant atoms. The Bi₂ vacancy (6−), the Bi₂ vacancy (5−), the Bi₂Se₈ vacancy (5−), interstitial Al (3−), interstitial Al (2−), interstitial Se (3−), Bi on Se (3−), Bi on Se (2−), Al on Bi (4−), Al on Bi (3−), Se on Bi (7−), Se on Bi (4−) and Se on Bi (6−) are left out, since each doesn't hold that charge here, and gives electrons to the conduction band or to distant atoms. Whether a defect holds a charge was tested only in PBEsol or r²SCAN, so a state that is left out might be held with the Fermi level between r²SCAN's band edge and HSE06's. A hole or an electron in a wide orbital that is made of a band's own states is taken to move with that band's edge from r²SCAN to HSE06. The formation energies above include that change, which is 0.23 eV for Se on Al (2+, spin 1/2), 0.26 eV for the Bi vacancy (5−), 0.23 eV for the Bi₂ vacancy (2−, spin 1), 0.46 eV for the Bi₂ vacancy (−, spin 1/2), 0.26 eV for interstitial Bi (3−) and 0.26 eV for interstitial Al (−).", "The remaining notes are on the crystal's structure and ground state.", "The ground state's band edges weren't searched for again with spin–orbit coupling, so its gap with that may be too wide."]}, "run_times": {"this_property": ["Our DFT code, r²SCAN single point (28 atoms, 18 k-points): 23 s on 4 vCPUs (AMD EPYC).", "Our DFT code, r²SCAN single point (28 atoms, 75 k-points): 14 s on 16 vCPUs (AMD EPYC).", "Our DFT code, r²SCAN single point with band energies, 6 runs (28 atoms, 18 k-points): from 11 s (bands at 8 k-points) to 19 s (bands at 30 k-points) on 16 vCPUs (AMD EPYC), summing to 1.7 min.", "Our DFT code, r²SCAN single point with band energies (28 atoms, 32 k-points, bands at 4 k-points): 33 s on 4 vCPUs (AMD EPYC).", "Our DFT code, HSE06 single point with band energies (28 atoms, 18 k-points, bands at 5 k-points): 3.6 min on 32 vCPUs (AMD EPYC).", "Our DFT code, r²SCAN DFPT Γ-point phonons, permittivity and Born charges with their ground state (28 atoms, 36 k-points, further k-points of its own for the field's response): 2.7 min on 16 vCPUs (AMD EPYC).", "pydefect, finite-size charge corrections, 319 runs: 2 to 4 s each on 4 vCPUs, summing to 13 min.", "Our DFT code, r²SCAN DFPT permittivity and Born charges with their ground state (28 atoms, 36 k-points, further k-points of its own for the field's response): 85 s on 4 vCPUs (AMD EPYC 9R45).", "Our DFT code, RPA@r²SCAN dielectric matrix at one q-point with its ground state (28 atoms, 1 k-point, 3,153 empty bands, 100 eV screening cutoff): 2.2 min on 16 vCPUs (AMD EPYC).", "Our DFT code, DD-RSH-CAM single point (28 atoms, 18 k-points): 2.9 min on 32 vCPUs (AMD EPYC).", "Our DFT code, DD-RSH-CAM's screened stand-in single point with band energies (28 atoms, 18 k-points, bands at 4 k-points): 4.1 min on 32 vCPUs (AMD EPYC).", "Its runs, timed or not, include those on the perfect crystal, and any on an element, but not those behind its hull of competing phases."]}}